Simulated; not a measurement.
{"formula": "ZnIn2Te3Se", "space_group": "P1", "property": "point defect", "of": {"defect": "Li on Zn's site"}, "method": {"name": "HSE06 supercell at one k-point, with the atoms held where r²SCAN+rVV10 left them after a search in PBEsol, and corrected for its size", "program": "VASP 6.6.1, with our DFT code for the band gap and the permittivities, and pydefect 0.10.1 for the correction"}, "notes": ["Charges from +1 to −1 were calculated, in a supercell of 49 atoms whose images lie 11.3 Å apart. There, at one mean-value k-point, away from Γ, VASP relaxed eight defect structures with PBEsol, and then, with r²SCAN+rVV10, the best at each charge that the defect held. A relaxation stops, often at its first step in the second functional, once it is predicted to gain under 4 meV more in the first or 8 meV in the second, and that gain is counted. One that runs out of steps may have up to 50 meV left. The size correction (after Kumagai and Oba) uses a static permittivity of 11.1 to 11.8 by axis.", "Only the nearest neighbours are listed, so longer bonds may be left out.", "A shallow level's depth isn't the hybrid's own, since the model takes its mass and permittivity from the study in r²SCAN.", "The remaining notes are on the crystal's structure and ground state.", "The gap in r²SCAN+rVV10 is typically 20 to 30% too narrow, by our tests.", "With spin–orbit coupling a gap in r²SCAN+rVV10 is usually too narrow, so it needn't be nearer the real one than the gap without."], "caution": "Some of these results are doubtful; see the notes after them.", "values": {"host_band_gap_eV": 1.64, "stable_charges": [0, -1], "transition_levels": [{"charges": "0/-1", "above_valence_band_eV": 0.04, "below_conduction_band_eV": 1.6, "kind": "shallow acceptor"}]}, "structure": {"cell": {"a": 6.047, "b": 6.06, "c": 7.409, "alpha": 65.96, "beta": 65.98, "gamma": 89.43}, "sites": [["Zn", "1a", 0, 0, 0], ["In", "1a", 0.2355, 0.7572, 0.4841], ["In", "1a", 0.4818, 0.5195, 0.9975], ["Te", "1a", 0.393, 0.3567, 0.7263], ["Te", "1a", 0.6425, 0.1416, 0.2621], ["Te", "1a", 0.8585, 0.9348, 0.7283], ["Se", "1a", 0.0877, 0.6283, 0.247]], "relaxed_in": "r²SCAN+rVV10", "starting_structure": "a calculated one from the Open Quantum Materials Database"}, "ground_state": {"method": "r²SCAN+rVV10", "program": "our DFT code", "energy_above_hull_meV_per_atom": 9, "magnetic_order": "none"}, "notes_on_the_results": {"notes": ["VASP then ran HSE06 on two of the defect's structures and on the perfect cell, with the atoms held. Those are the states that were stable in r²SCAN or might become so, and the hybrid hasn't tested any other charge. The valence-band top is the perfect cell's highest level, moved by r²SCAN's step from its k-point to the true top, and the gap of 1.6 eV is HSE06's by our DFT code. These values leave out spin–orbit coupling, which narrows the ground state's gap by 0.21 eV.", "As the Fermi level rises through the gap, the defect's charge goes from 0 to −1. (0/−1) is shallow: no deeper state of its hole was found, and a hydrogen-like model with a calculated band mass of 0.42 free-electron masses binds it by roughly 0.044 eV. No positive state was found to be stable in the gap.", "Counting from the valence-band top, the study from r²SCAN+rVV10's energies, in the same gap, has (0/−1) shallow, about 0.044 eV from the valence-band top by a hydrogen-like model.", "At a charge of −1, it has 1 Se at 2.52 Å and 3 Te at 2.73 Å, where Zn had 1 Se at 2.47 Å and 3 Te at 2.65 Å.", "In HSE06 some of the charge is in a band at a charge of 0, so that state is left out.", "These further numbers aren't settled. A state at a charge of 0 isn't counted, since some of the charge is in a band. If it is counted, then by HSE06's own states, at 0 and −1, (0/−1) lies 0.11 eV above the valence-band top. The energy of so spread a hole depends on the cell. At its one k-point, the perfect crystal's highest filled level lies 0.15 eV below the valence-band top, and the hole gains up to 0.08 eV by exchange with itself."], "on_the_method": {"known_error": "Only two deep acceptors' levels were checked, which were 0.06 and 0.13 eV deeper than measured."}}, "run_times": {"this_property": ["Our DFT code, r²SCAN single point, 2 runs (7 atoms): 15 s (48 k-points) and 35 s (180 k-points) on 4 vCPUs (AMD EPYC).", "Our DFT code, r²SCAN single point with band energies (7 atoms, 48 k-points, bands at 196 k-points): 14 s on 16 vCPUs (AMD EPYC).", "Our DFT code, r²SCAN single point with band energies (7 atoms, 48 k-points, bands at 22 k-points): 16 s on 4 vCPUs (AMD EPYC).", "Our DFT code, HSE06 single point with band energies (7 atoms, 100 k-points, bands at 3 k-points): 2.4 min on 32 vCPUs (Intel Xeon).", "Our DFT code, r²SCAN single point with band energies (7 atoms, 100 k-points, bands at 4 k-points): 20 s on 4 vCPUs (Intel Xeon).", "Our DFT code, r²SCAN DFPT Γ-point phonons, permittivity and Born charges with their ground state (7 atoms, 120 k-points, 448-point k-mesh for the density and further k-points of its own for the field's response): 4.7 min on 16 vCPUs (Intel Xeon).", "pydefect, finite-size charge corrections, 8 runs: 2 s each on 4 vCPUs, summing to 16 s.", "Its runs, timed or not, include those on the perfect crystal, and the semilocal search for the defect's structures."]}}